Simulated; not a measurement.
{"formula": "AgTeO4", "space_group": "C2/c", "property": "magnetic ground state among collinear orders", "method": {"name": "r²SCAN", "program": "dft", "known_error": "On insulators without a U in our tests, it told rightly whether a magnet has a net moment or is an antiferromagnet in 124 of 135, missed measured ordered moments by 0.4 μB on average, and gave an order to 9 of 22 that really have none. Its competing phases and elements may have used any of our builds. Put on one zero, their energies agreed within 0.13 meV per atom in nine of ten, but about one magnetic run in fifty ended in another state."}, "notes": ["The moments are spins alone, and a site's is that within a sphere whose radius is about 0.4 of its atom's shortest bond.", "A label such as O1 counts that element's sites, in the structure's order.", "The values with spin–orbit coupling rest on a further run, with no atom moved and the spins started along c. All the others leave it out."], "caution": "Some of these results are doubtful; see the notes after them.", "structure": {"cell": {"a": 6.702, "b": 11.4, "c": 4.952, "beta": 124.52}, "sites": [["Ag", "4e", 0, 0.1674, 0.25], ["Te", "4e", 0, 0.5796, 0.25], ["O", "8f", 0.18, 0.3049, 0.7088], ["O", "8f", 0.2029, 0.4555, 0.2202]], "relaxed_in": "r²SCAN", "starting_structure": "a calculated one from the Alexandria database"}, "values": {"magnetic_order": "antiferromagnetic", "kind_of_order_is_decided_in_this_method": true, "net_moment_μB_per_formula_unit": 0.0, "site_moments_μB": {"Ag": [0.38, -0.38], "O1": [0.07, -0.07]}, "with_spin_orbit": {"sizes_of_spin_moments_μB": {"Ag": 0.38}}, "without_it_on_the_same_k_points": {"sizes_of_spin_moments_μB": {"Ag": 0.38}}, "list_of_orders": [{"order": "the ground state's order (spins opposed in all of the Ag–Ag pairs at 3.39 Å and half at 4.55 Å)", "energy_meV_per_magnetic_atom": -41}, {"order": "spins opposed in half of the Ag–Ag pairs at 3.39 Å and none at 4.55 Å", "energy_meV_per_magnetic_atom": -35}, {"order": "spins opposed in half of the Ag–Ag pairs at 3.39 Å and all at 4.55 Å", "energy_meV_per_magnetic_atom": -35}, {"order": "spins opposed in none of the Ag–Ag pairs at 3.39 Å and half at 4.55 Å", "energy_meV_per_magnetic_atom": -30}, {"order": "parallel spins", "energy_meV_per_magnetic_atom": 0}]}, "ground_state": {"method": "r²SCAN", "program": "dft", "energy_above_hull_meV_per_atom": 84}, "notes_on_the_results": {"notes": ["By their coarse meshes of k-points, the list's energies can be several meV off.", "The crystal lies 84 meV per atom above another structure of this formula, one built by analogy with a form of AgNpO₄, in space group P2_1/c.", "Spins are opposed in all of the Ag–Ag pairs at 3.39 Å and in half at 4.55 Å. The spins form alternating (111) layers, 2.6 Å apart.", "This is the lowest state found from 16 collinear starts. The list's distances and energies, per Ag, are from rougher runs with fewer k-points, on the structure relaxed from parallel spins. With the two compared states relaxed and with the full k-points, this state lies 43 meV per Ag below parallel spins. The list leaves out further states, from −11.4 up. In the list, the state at 0 is a metal.", "Without a U, the gap in r²SCAN of a compound with moments on an open d shell can be several times too narrow."]}}